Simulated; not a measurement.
{"formula": "AlSiTe", "space_group": "R-3m", "property": "core-level binding energy in X-ray photoemission", "of": {"line": "Al 2p3/2"}, "method": {"name": "HSE06 without the valence electrons' spin–orbit coupling, with a core electron taken out of one atom in a supercell of 54 atoms, and the valence electrons relaxed (ΔSCF)", "program": "dft", "known_error": "In our tests without moments, this calculation in HSE06 missed 25 measured lines of B to Ti by 0.45 eV on average, mostly on the low side."}, "notes": ["The hole leaves the supercell charged. The DFT code adds 0.22 eV for its periodic images, with the electrons' permittivity of 6.8 to 8.9 that it gives in r²SCAN.", "Counted from the valence band's top, an energy tells as much of that top as of the atom's charge, and a spectrum that is counted from the Fermi level would lie higher.", "If the valence band's top is mainly of the p states of Te, spin–orbit coupling would raise it, and the energy with it, by tenths of an eV.", "The energies are the calculation's own, with no measured line to set their scale. In the supercell, the DFT code's search for a lower state of the electrons was off. Satellites, vibrations and surfaces are left out.", "The remaining notes are on the crystal's structure and ground state.", "Without spin–orbit coupling, a narrow gap in r²SCAN+rVV10 of a compound of Sb, Te, Hg or Tl can be too wide as well as too narrow."], "values": {"binding_energy_from_the_valence_band_top_eV": 73.52, "counted_from": "the valence band's top"}, "structure": {"cell": {"a": 3.993, "c": 35.346}, "sites": [["Al", "6c", 0, 0, 0.2458], ["Si", "6c", 0, 0, 0.177], ["Te", "6c", 0, 0, 0.3842]], "relaxed_in": "r²SCAN+rVV10", "starting_structure": "a calculated one, made by putting other elements into a structure from the Materials Project or the Crystallography Open Database and relaxing it with the learned potential PET-OMat"}, "ground_state": {"method": "r²SCAN+rVV10", "program": "dft", "energy_above_hull_meV_per_atom": 0, "magnetic_order": "none"}, "notes_on_the_results": {"notes": ["The same calculation in plain r²SCAN gives 75.22 eV. Part of that difference is the core's own, and alike in all of the element's crystals."]}, "run_times": {"this_property": ["HSE06 single point (6 atoms, 54 k-points): 10 s on 16 vCPUs (AMD EPYC).", "r²SCAN DFPT permittivity and Born charges with their ground state (6 atoms, 196 k-points, further k-points of its own for the field's response): 19 s on 16 vCPUs (AMD EPYC).", "pydefect, image-charge correction: 2 s on 4 vCPUs (AMD EPYC).", "HSE06 ΔSCF core-level binding energy from a ground state and a spin-polarised core-hole run (54 atoms, 6 k-points): 17 min on 32 vCPUs (Intel Xeon).", "r²SCAN+rVV10 single point (6 atoms, 54 k-points): 6 s on 4 vCPUs (AMD EPYC).", "r²SCAN single point (6 atoms, 54 k-points): 6 s on 4 vCPUs (AMD EPYC).", "r²SCAN ΔSCF core-level binding energy from a ground state and a spin-polarised core-hole run (54 atoms, 6 k-points): 78 s on 16 vCPUs (AMD EPYC).", "Together these used 9.4 vCPU-hours."]}}